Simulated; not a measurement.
{"title": "Ag dissolved in RuAl", "series": ["Ag in intermetallic compounds, on a host atom's site", "Guests in RuAl, on the Al site", "Guests in RuAl, on the Ru site"], "method": "Plane-wave PAW DFT in our DFT code, in a neutral periodic cell of the ideal crystal, of fixed size, at 0 K, with no zero-point energy or spin–orbit coupling. The learned potentials PET-MAD-S 1.6 and PET-OMat-S 1.0 proposed starting structures, and give none of the values. r²SCAN relaxed them with quicker settings: a 2×2×2 k-mesh, a smearing of 0.2 eV, coarser grids, larger cores for a host's late metals, and plane waves that fade out around 390 eV. r²SCAN's energies are single points at those structures, on a 5×5×5 mesh (interpolated from a coarser one) with that cutoff at 450 eV and a search for lower electronic and magnetic states, and are extrapolated from a smearing of 0.1 eV to none. PBEsol, RPBE and optB86b-vdW gave single points on the coarse mesh, with spin only where r²SCAN has moments and with those structures stretched to each one's own lattice, and take r²SCAN's correction for the mesh.", "definitions": "A solution energy is that of putting one guest atom in the crystal, and is positive where that costs energy. The guest comes from face-centred cubic Ag. A removed host atom goes to a reservoir at either of two limits. Each is where the host meets that pure element (hexagonal close-packed Ru; face-centred cubic Al) or, if that comes first, where the other element's vacancies cost nothing. Each method has its own limits, which are named as in r²SCAN. These are outer bounds, which ignore antisites, the host's other compounds and any that the guest would form. A relaxation volume is by how much the defect would swell a free crystal, from the cell's pressure. The strain energy is roughly what that swelling would take off the solution energy, and hasn't been taken off. A route's highest saddle includes the making of any vacancy, and so is its activation energy in equilibrium, along its easiest direction. Routes and sites that aren't listed aren't compared, and may be lower.", "known_errors": "These solution energies haven't been checked against measurements. In compounds, activation energies were on average 51% off the measured ones, and 9 of 10 were too high. That misses our mark for the values. In tests, a final mesh 1.6 times as dense moved 9 solution energies by 0.03 eV on average (0.9% of their size, and 0.06 eV at most). Cells of twice the size moved 15 solution energies by 0.05 eV on average (1.4% of their size, and 0.19 eV at most). VASP in our DFT code's place moved 9 solution energies by 0.01 eV on average (0.3% of their size, and 0.03 eV at most).", "doubts": ["Some of these results are doubtful; see the notes after them."], "host": {"name": "RuAl", "structure": "CsCl type", "space_group": "Pm-3m (221)", "r²SCAN lattice constants, Å": [2.983, 2.983, 2.983], "r²SCAN bulk modulus, GPa": 220, "supercell": "108 sites, at least 12.66 Å from their images", "formation energy, eV per atom": {"r²SCAN": -0.71, "PBEsol": -0.63, "RPBE": -0.63, "optB86b-vdW": -0.63}, "r²SCAN mean Bader charges, e": {"Ru": -2.12, "Al": 2.12}, "r²SCAN chemical potentials, in eV from the pure elements'": {"Ru-rich": {"Ru": 0.0, "Al": -1.42}, "Al-rich": {"Ru": -1.42, "Al": 0.0}}}, "sites": {"on the Ru site": {"solution energy, eV": {"against pure Ru": {"r²SCAN": 0.58, "PBEsol": 0.45, "RPBE": 0.62, "optB86b-vdW": 0.51}, "Ru-rich": {"r²SCAN": 0.58, "PBEsol": 0.45, "RPBE": 0.62, "optB86b-vdW": 0.51}, "Al-rich": {"r²SCAN": -0.84, "PBEsol": -0.81, "RPBE": -0.65, "optB86b-vdW": -0.74}}, "agreement": "r²SCAN, PBEsol, RPBE and optB86b-vdW put its value against pure Ru from 0.45 to 0.62 eV, a spread of 29% of r²SCAN's value.", "in r²SCAN": {"guest's nearest atoms' distances, Å": {"Al": [2.69, 2.69, 2.69, 2.69, 2.69, 2.69, 2.69, 2.69], "Ru": [2.95, 2.95, 2.95, 2.95, 2.95, 2.95]}, "guest's Bader charge, e": -1.01, "guest's Bader volume, Å³": 18.7, "guest's moment, μB": 0.0, "relaxation volume, Å³": 3.6, "those distances in the perfect crystal, Å": {"Al": [2.58, 2.58, 2.58, 2.58, 2.58, 2.58, 2.58, 2.58], "Ru": [2.98, 2.98, 2.98, 2.98, 2.98, 2.98]}, "guest's distance from the site, Å": 0.0, "largest move of a host atom, Å": 0.11, "strain energy of the fixed cell, eV": 0.01, "atoms around the guest (x y z from it, Å)": "Al 1.55 1.55 1.55; Al 1.55 -1.55 1.55; Al 1.55 1.55 -1.55; Al -1.55 -1.55 1.55; Al 1.55 -1.55 -1.55; Al -1.55 1.55 1.55; Al -1.55 1.55 -1.55; Al -1.55 -1.55 -1.55; Ru 2.95 0.00 0.00; Ru -2.95 0.00 0.00; Ru 0.00 2.95 0.00; Ru 0.00 0.00 2.95; Ru 0.00 0.00 -2.95; Ru 0.00 -2.95 0.00"}}, "on the Al site": {"solution energy, eV": {"against pure Al": {"r²SCAN": 3.57, "PBEsol": 3.25, "RPBE": 3.34, "optB86b-vdW": 3.27}, "Ru-rich": {"r²SCAN": 2.15, "PBEsol": 1.99, "RPBE": 2.07, "optB86b-vdW": 2.02}, "Al-rich": {"r²SCAN": 3.57, "PBEsol": 3.25, "RPBE": 3.34, "optB86b-vdW": 3.27}}, "agreement": "r²SCAN, PBEsol, RPBE and optB86b-vdW put its value against pure Al from 3.25 to 3.57 eV, a spread of 9% of r²SCAN's value.", "in r²SCAN": {"guest's nearest atoms' distances, Å": {"Ru": [2.62, 2.62, 2.62, 2.62, 2.62, 2.62, 2.62, 2.62], "Al": [2.99, 2.99, 3.0, 3.0, 3.0, 3.0]}, "guest's Bader charge, e": -0.17, "guest's Bader volume, Å³": 13.9, "guest's moment, μB": 0.0, "relaxation volume, Å³": 4.3, "those distances in the perfect crystal, Å": {"Ru": [2.58, 2.58, 2.58, 2.58, 2.58, 2.58, 2.58, 2.58], "Al": [2.98, 2.98, 2.98, 2.98, 2.98, 2.98]}, "guest's distance from the site, Å": 0.0, "largest move of a host atom, Å": 0.04, "strain energy of the fixed cell, eV": 0.01, "atoms around the guest (x y z from it, Å)": "Ru -1.51 -1.51 1.51; Ru 1.51 -1.51 1.51; Ru 1.51 -1.51 -1.51; Ru 1.51 1.51 -1.51; Ru -1.51 1.51 1.51; Ru -1.51 1.51 -1.51; Ru -1.51 -1.51 -1.51; Ru 1.51 1.51 1.51; Al 0.00 0.00 2.99; Al 0.00 0.00 -2.99; Al 3.00 0.00 0.00; Al 0.00 3.00 0.00; Al -3.00 0.00 0.00; Al 0.00 -3.00 0.00"}}}, "compared": {"Ru-rich": {"lowest of these sites": {"r²SCAN": "Ru site", "PBEsol": "Ru site", "RPBE": "Ru site", "optB86b-vdW": "Ru site"}, "each route's highest saddle over the guest on its lowest site, eV": {"by Ru vacancies": {"r²SCAN": 3.9, "PBEsol": 4.07, "RPBE": 3.65, "optB86b-vdW": 3.82}, "by Al vacancies": {"r²SCAN": 6.88, "PBEsol": 7.21, "RPBE": 6.37, "optB86b-vdW": 6.85}}, "lowest of these routes": {"r²SCAN": "by Ru vacancies", "PBEsol": "by Ru vacancies", "RPBE": "by Ru vacancies", "optB86b-vdW": "by Ru vacancies"}}, "Al-rich": {"lowest of these sites": {"r²SCAN": "Ru site", "PBEsol": "Ru site", "RPBE": "Ru site", "optB86b-vdW": "Ru site"}, "each route's highest saddle over the guest on its lowest site, eV": {"by Ru vacancies": {"r²SCAN": 2.48, "PBEsol": 2.82, "RPBE": 2.38, "optB86b-vdW": 2.56}, "by Al vacancies": {"r²SCAN": 11.14, "PBEsol": 10.96, "RPBE": 10.17, "optB86b-vdW": 10.62}}, "lowest of these routes": {"r²SCAN": "by Ru vacancies", "PBEsol": "by Ru vacancies", "RPBE": "by Ru vacancies", "optB86b-vdW": "by Ru vacancies"}}}, "notes_on_the_results": {"doubts": ["The route by Ru vacancies has doubts, which its own record lists.", "The route by Al vacancies has doubts, which its own record lists."]}, "run_times": ["r²SCAN relaxation of the perfect supercell, in our DFT code (108 atoms): 33 s on 16 vCPUs (AMD EPYC).", "r²SCAN single points at the full cutoff, on the fine mesh with a search for lower electronic states, and on the coarse mesh, in our DFT code, 3 runs (108 atoms): 963 to 1,394 s each on 16 vCPUs (AMD EPYC).", "single points in PBEsol, RPBE, optB86b-vdW, in our DFT code, 3 runs (108 atoms): 70 to 142 s each on 8 vCPUs (AMD EPYC, Intel Xeon).", "relaxations of a reference crystal or molecule in each functional, in our DFT code, 8 runs (2 to 4 atoms): 5 to 14 s each on 8 vCPUs (AMD EPYC).", "a search for single sites' forms with the learned potential PET-MAD-S 1.6, which only proposes structures, 2 runs (108 atoms): 43 to 70 s each on 4 vCPUs (AMD EPYC, Intel Xeon).", "r²SCAN relaxations of one site, in our DFT code, 2 runs (108 atoms): 36 to 43 s each on 8 vCPUs (AMD EPYC)."]}